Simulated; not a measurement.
{"formula": "PdPt4Sb2", "space_group": "P4/mmm", "property": "optical response and colour of a metal", "method": {"name": "r²SCAN", "program": "dft", "known_error": "In our tests on 21 metals, its reflectance near 633 nm missed the measured one by 4 percentage points in the median, but by 19 to 28 in copper, TiN and AuAl₂, and in an earlier test by 38 in VN."}, "notes": ["The spectrum is that of independent particles, without local fields or spin–orbit coupling. The free electrons' damping isn't calculated, but taken as 0.1 eV. The transitions between bands are smeared by 0.1 eV, and their lifetimes, which would smooth peaks and dips, are left out.", "A reflectance is a flat surface's at normal incidence, and the colour is that of its mirror reflection in daylight. They and ε are means over polarisations. The film is free-standing and has that mean ε, and the sunlight is AM1.5G. The sphere is far smaller than the wavelength, and a value for a range is a mean over photon energy.", "The lowest plasmon is taken as the first energy at which ε₁ rises through zero with an ε₂ under 2, or under 5 if that zero is sharp. The strongest peak of energy loss can lie far higher. Over 8 eV ε₁ often grazes zero, so the plasmon can be many eV wide, and another zero could have counted. Its energy hasn't been tested against measurement."], "structure": {"cell": {"a": 3.96, "c": 7.904}, "sites": [["Pd", "1a", 0, 0, 0], ["Pt", "4i", 0, 0.5, 0.2671], ["Sb", "1b", 0, 0, 0.5], ["Sb", "1c", 0.5, 0.5, 0]], "relaxed_in": "r²SCAN", "starting_structure": "a calculated one from the Alexandria database"}, "values": {"unscreened_plasma_energy_of_free_electrons_eV": 5.06, "least_unscreened_plasma_energy_over_polarisations_eV": 4.76, "polarisation_of_plasmon_and_onset": "along c", "lowest_plasmon_eV": 14.69, "interband_onset_eV": null, "reflectance_percent": {"450 nm": 57, "550 nm": 61, "633 nm": 58, "650 nm": 58}, "permittivity_at_633_nm": {"ε1": 3.4, "ε2": 28}, "interband_ε2": {"0.5 eV": 52, "0.75 eV": 44, "1 eV": 30, "1.25 eV": 22, "1.5 eV": 23, "2 eV": 28, "3 eV": 15, "5 eV": 7.7}, "colour_CIELAB": {"L*": 82, "a*": -2, "b*": 2, "C*": 3}, "sunlight_absorbed_by_an_opaque_piece_percent": 39, "daylight_through_a_10_nm_film_percent": 17, "width_of_hyperbolic_range_eV": 0.0, "absorption_of_a_small_sphere_in_water_um2_per_um3": {"400 to 700 nm": 12, "700 to 1350 nm": 5.2}, "mean_interband_ε2_from_800_to_2500_nm": 33}, "ground_state": {"method": "r²SCAN", "program": "dft", "energy_above_hull_meV_per_atom": 57, "magnetic_order": "none"}, "notes_on_the_results": {"notes": ["The free electrons' plasma energy is 5.06 eV (4.8 across c and 5.6 along c). The plasmon is given for light polarised along c, where the crystal conducts best. That polarisation's ε₁ first rises through zero at 5.70 eV, but with an ε₂ of 6.2 that is too damped to count as a plasmon. The lowest zero that is sharp, or has little loss, is the plasmon at 14.69 eV.", "Up to 8 eV, the mean ε₂ of the transitions between bands has a local peak of 29 at 2.0 eV. For light polarised along c, the ε₂ of the transitions between bands is already over 1 at 0.3 eV, the lowest energy that is looked at, so no onset is given. A clear window, in which it stays under 1 just above the plasmon, is looked for only where the plasmon lies under 5 eV.", "At 633 nm, by axis, ε is 7.5 + 29i across c and −4.8 + 28i along c. Depending on the polarisation, it reflects 56% across c and 62% along c, a contrast of 6 points.", "The absorption of a small sphere of it in water has no strong, clear peak between 0.5 and 5 eV, but rises to 60 μm² per μm³ by 5 eV. The sphere's plasmon needs ε₁ near −3.5 and a small ε₂.", "From 1.25 eV to 2.17 eV, ε₁ is negative for one polarisation and positive for another, and that is the widest of several such stretches. But to count as hyperbolic it has to be larger in size than ε₂ in both, and no such range is 0.05 eV wide. Within that stretch it comes nearest at 1.38 eV, where ε is 4.6 + 19i across c and −7.2 + 31i along c."]}, "run_times": {"this_property": ["r²SCAN single point with independent-particle optics (7 atoms, 486 k-points, 123 bands, k·p interpolation between the k-points): 92 s on 4 vCPUs (AMD EPYC)."]}}